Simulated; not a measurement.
{"formula": "CaAgBiF6", "space_group": "P4_2nm", "property": "band gap", "method": {"name": "HSE06, without phonons or spin–orbit coupling, but for the values that name the coupling", "program": "dft", "known_error": "In our tests on 56 compounds of Tl, Pb or Bi, HSE06 without spin–orbit coupling missed the measured gap by 0.5 eV on average, and was usually too wide."}, "notes": ["HSE06's band edges were sought on its k-mesh, at points where the ground state's bands lie at or near their edges, and where its own levels pointed to a narrower gap. So a place that symmetry doesn't fix is usually taken from those bands, and is only rough.", "The change that spin–orbit coupling makes to the gap is from HSE06 made self-consistent with it.", "In our tests on 16 gaps under 4 eV, HSE06 with the coupling was 0.2 eV narrower than measured on average, and it can be 1 eV narrower in an ionic crystal.", "Coordinates of k are in the reciprocal axes of the conventional cell."], "structure": {"cell": {"a": 5.298, "c": 11.082}, "sites": [["Ag", "2a", 0, 0, 0], ["Ca", "2a", 0, 0, 0.3338], ["Bi", "2a", 0, 0, 0.6653], ["F", "4c", 0.1846, 0.1846, 0.4969], ["F", "4c", 0.1998, 0.1998, 0.1816], ["F", "4c", 0.1999, 0.1999, 0.8156]], "relaxed_in": "r²SCAN", "starting_structure": "a calculated one from the Alexandria database"}, "values": {"band_gap_eV": 5.14, "gap_type": "indirect", "valence_top_at": "near k = (0.31, 0.3, 0.5)", "conduction_bottom_at": "near k = (0.5, 0.04, 0.47)", "least_direct_gap_eV": 5.18, "least_direct_gap_at": "near k = (0.5, 0.06, 0.5)", "band_gap_with_spin_orbit_eV": 4.45, "least_direct_gap_with_spin_orbit_eV": 4.48}, "ground_state": {"method": "r²SCAN", "program": "dft", "energy_above_hull_meV_per_atom": 88, "band_gap_eV": 3.74, "band_gap_with_spin_orbit_eV": 3.11, "magnetic_order": "none"}, "run_times": {"this_property": ["HSE06 single point with band energies, 2 runs (18 atoms, 16 k-points): 38 s (bands at 5 k-points) and 42 s (bands at 7 k-points) on 16 vCPUs (AMD EPYC).", "HSE06+SOC single point with band energies (18 atoms, 16 k-points, bands at 5 k-points): 3.4 min on 32 vCPUs (AMD EPYC).", "Together these used 2.2 vCPU-hours."]}}